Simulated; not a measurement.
{"material": "amorphous SiO₂/largely crystalline HfO₂ with an oxide layer of 50% Al and 50% Ta", "family": "dipole layers between amorphous silica and largely crystalline hafnia", "design": {"dopant": "Ta", "codopant": "Al", "share": 50}, "added_cations_1e14_per_cm2": {"Al": 3.63, "Ta": 3.63}, "method": "Learned potentials made this structure. NEP89 quenched the two films, and PET-MAD relaxed them, and then, with every mass set to 25 u, melted the middle of the stack at 5000 K, held it at 3200 K for 4.5 ps, cooled it to 1400 K in 9 ps and then to 100 K, and relaxed it. r²SCAN at 500 eV (PAW, Γ point, dipole correction) then relaxed it for up to 12 steps, towards 0.12 eV/Å. Atoms tagged 0 stayed where the potentials put them, and those tagged 2 moved as one body. The undoped stacks' and crystalline oxides' values were calculated beforehand in the DFT code, with the same PAW files. A threshold shift is the vacuum step of a blank, which is the same stack with a layer of HfO₂, less this stack's.", "check_against_measurements": "This method missed its check: for six elements, differences between mean shifts were 0.32 V off, where 0.25 was allowed and predicting no change gives 0.44. That supports a large change's direction, and not its size. The other quantities are unchecked. Measured with Al alone, in other stacks: +40 mV for each 10¹⁴/cm² (Suarez-Segovia et al., IEEE Electron Device Letters), and +0.12 V for 0.56 nm of its oxide (Zheng et al., IEEE Transactions on Electron Devices, 2022).", "limits": "There is no silicon channel, gate metal or fixed charge, and the layer was put at the interface by hand. The potentials have no explicit long-range electrostatics. PET-MAD's energies favour large dipoles more than r²SCAN's do, so it probably exaggerates differences between layers. The slab's free faces can set its gap. The melt's height is fixed by an assumed volume for each oxide, which the added thickness mostly repeats.", "note": "This is one small glass. Its step scatters from glass to glass by 0.6 to 1.2 V, depending on the layer, so only the mean of many is a prediction. A state's shares are as the DFT code divides it among the atoms, and another division would give other shares.", "zero_of_the_shifts": "The blank only adds HfO₂ to HfO₂, which should shift nothing, yet its vacuum step lies 0.26 ± 0.05 V from that of the stack with no layer, for an unknown cause. So the zero of these shifts is unsure by about that much, and those from the blank were mostly more negative than the measured ones.", "threshold_shift_of_all_cells_V": {"mean": 0.101, "standard_error": 0.066, "cells": 125, "mean_from_the_stack_with_no_layer": 0.368}, "r2SCAN": {"vacuum_step_hafnia_less_silica_eV": -1.828, "slab_gap_eV": 4.128, "highest_filled_state_shares": {"O": 0.95, "Si": 0.0, "Hf": 0.05, "Al": 0.0, "Ta": 0.0}, "lowest_empty_state_shares": {"O": 0.35, "Si": 0.0, "Hf": 0.21, "Al": 0.01, "Ta": 0.44}, "threshold_shift_V": 1.061, "largest_force_left_eV_per_angstrom": 0.081, "dopants": {"Al": {"effective_coordination_number": 4.34, "oxygen_bond_angstrom": 1.788, "share_of_its_oxygens_on_Si": 0.22, "share_of_its_oxygens_on_Hf": 0.83}, "Ta": {"effective_coordination_number": 5.22, "oxygen_bond_angstrom": 1.951, "share_of_its_oxygens_on_Si": 0.1, "share_of_its_oxygens_on_Hf": 0.9}}, "Si_O_Si_bridges": 44, "oxygens_on_one_Si": 8, "O_O_bonds": 0}, "structure_from_the_learned_potentials": {"cell_angstrom": [10.5, 10.5, 29.0], "elements": "O Si Si O O Si Si O O Si O O O O O O Si Si O O O O O Si O O O O O Si O O Si Si Si O O O O O Si O Si O O Si O Si O O O O O O Si Si Si O Si O Si O O O O O Si Si Si O O O O O Hf O O O O O Hf O Hf O Hf O O O O Hf O O O O O Hf O Hf Hf O Hf O O Hf Hf O O O O Hf O O Hf O O Hf Hf O Hf Hf O Hf Hf O O O Hf O O O O Hf O Hf O O Hf Hf O O O O O O O O Al O Ta O O O O Al Ta Al O O O Ta Al O O O Ta O O O", "tags": "100010010110110111110011000011111010011100101100100110011100101100100111222212212121221211222221122221211212112212211212111111212112211222111111111111111111111111111111", "positions_angstrom": [[3.677, 1.972, 12.756], [0.858, 0.258, 6.521], [0.683, 7.931, 6.173], [0.767, 7.976, 7.803], [6.544, 9.72, 18.025], [5.648, 7.048, 6.427], [1.409, 3.101, 6.586], [4.983, 5.712, 12.567], [6.904, 7.275, 5.375], [3.716, 0.857, 11.559], [9.721, 9.482, 12.791], [8.52, 2.298, 8.048], [5.332, 1.468, 14.791], [5.225, 0.251, 11.505], [2.857, 6.079, 7.893], [2.681, 10.197, 11.989], [4.739, 5.437, 14.138], [4.029, 2.298, 14.297], [9.053, 7.59, 11.166], [2.051, 8.675, 9.966], [10.346, 3.455, 6.328], [1.143, 9.414, 5.639], [1.605, 3.159, 10.803], [9.247, 9.198, 11.287], [4.306, 6.373, 5.772], [8.108, 4.556, 6.827], [7.948, 8.412, 7.46], [8.141, 2.042, 5.575], [7.87, 10.083, 11.208], [7.697, 2.634, 9.404], [7.839, 5.173, 11.697], [2.029, 5.699, 10.321], [5.035, 6.805, 11.342], [8.178, 8.204, 5.839], [6.501, 0.066, 10.536], [1.36, 10.481, 8.044], [1.685, 6.778, 5.645], [3.297, 1.436, 10.073], [6.176, 9.461, 9.397], [1.708, 7.782, 12.59], [8.206, 0.493, 6.129], [6.148, 6.028, 7.576], [8.974, 4.016, 11.751], [6.993, 0.261, 7.224], [10.271, 4.887, 11.363], [2.56, 8.639, 11.523], [1.627, 2.932, 8.173], [8.802, 3.104, 6.652], [10.151, 9.55, 9.928], [5.395, 8.51, 7.157], [6.852, 3.969, 9.078], [8.714, 2.879, 10.631], [4.584, 6.189, 9.93], [9.749, 0.4, 6.643], [2.838, 5.842, 6.299], [2.538, 2.773, 9.535], [7.937, 6.516, 10.77], [6.546, 7.275, 11.109], [6.639, 9.308, 7.892], [1.596, 1.596, 5.953], [1.351, 4.656, 11.368], [2.412, 4.269, 6.013], [4.082, 8.058, 11.638], [6.675, 1.486, 9.803], [9.667, 7.594, 5.65], [8.064, 9.692, 5.134], [3.288, 5.486, 9.323], [0.899, 9.18, 8.894], [7.376, 5.182, 8.144], [8.194, 6.111, 9.201], [9.109, 3.301, 13.183], [3.666, 3.908, 9.273], [4.517, 6.627, 22.055], [4.187, 8.377, 23.866], [3.038, 10.127, 23.44], [6.996, 4.877, 23.819], [8.031, 6.636, 17.128], [9.44, 8.38, 23.863], [7.038, 10.131, 21.86], [1.18, 8.03, 17.725], [0.375, 1.377, 22.333], [9.35, 4.633, 15.932], [5.631, 4.876, 22.341], [10.439, 5.984, 18.122], [3.041, 3.127, 23.437], [1.744, 4.883, 23.816], [2.73, 5.845, 17.414], [7.044, 6.621, 21.858], [5.804, 1.506, 20.275], [7.617, 9.831, 19.76], [4.514, 3.127, 22.047], [4.513, 10.13, 22.055], [9.766, 6.631, 22.05], [1.742, 1.377, 23.806], [9.439, 4.883, 23.866], [2.19, 10.11, 19.686], [3.047, 5.132, 19.908], [8.294, 6.628, 23.443], [5.629, 1.38, 22.344], [9.437, 1.373, 23.861], [8.293, 3.128, 23.448], [6.457, 4.455, 17.767], [1.789, 3.131, 21.853], [2.148, 3.213, 19.808], [2.492, 7.7, 16.232], [7.045, 3.128, 21.861], [5.99, 8.478, 20.22], [9.765, 3.131, 22.057], [0.581, 1.486, 20.176], [0.846, 4.816, 16.486], [9.759, 10.128, 22.045], [6.998, 8.377, 23.811], [9.454, 2.582, 14.959], [1.789, 10.124, 21.852], [1.793, 6.627, 21.853], [7.132, 3.034, 19.596], [7.089, 6.491, 19.767], [4.184, 1.382, 23.865], [4.414, 5.021, 18.48], [3.041, 6.626, 23.441], [4.336, 8.274, 16.709], [6.708, 1.298, 16.096], [1.637, 6.748, 19.523], [10.021, 1.489, 16.734], [0.597, 4.883, 20.288], [5.49, 6.769, 18.475], [0.38, 4.882, 22.338], [3.238, 8.232, 19.459], [1.746, 8.379, 23.81], [1.153, 6.429, 15.215], [0.764, 8.443, 20.224], [8.292, 10.127, 23.442], [6.995, 1.382, 23.82], [9.6, 8.044, 17.577], [8.442, 7.954, 19.454], [4.186, 4.873, 23.86], [0.379, 8.381, 22.335], [5.627, 8.379, 22.341], [3.81, 3.094, 18.459], [0.876, 3.192, 15.414], [5.763, 4.724, 20.166], [9.335, 10.001, 18.462], [1.34, 0.49, 17.995], [8.932, 3.071, 18.49], [4.265, 3.906, 14.469], [9.535, 8.836, 15.808], [9.485, 9.961, 14.432], [6.122, 5.616, 15.044], [4.932, 8.698, 18.412], [2.953, 1.736, 15.398], [3.564, 6.519, 14.558], [2.009, 9.608, 15.679], [3.992, 10.408, 18.479], [9.874, 4.532, 19.056], [1.414, 0.835, 15.981], [4.587, 1.528, 18.983], [8.328, 4.944, 19.856], [8.223, 0.665, 14.929], [0.238, 0.791, 14.495], [7.443, 5.06, 16.302], [1.982, 6.42, 13.612], [0.879, 3.493, 18.217], [8.342, 1.249, 19.877], [3.096, 1.407, 20.13], [9.935, 1.341, 18.627], [6.138, 1.904, 17.931], [7.513, 3.055, 15.725], [1.918, 4.895, 12.845]]}, "structure_after_r2SCAN": {"cell_angstrom": [10.5, 10.5, 29.0], "elements": "O Si Si O O Si Si O O Si O O O O O O Si Si O O O O O Si O O O O O Si O O Si Si Si O O O O O Si O Si O O Si O Si O O O O O O Si Si Si O Si O Si O O O O O Si Si Si O O O O O Hf O O O O O Hf O Hf O Hf O O O O Hf O O O O O Hf O Hf Hf O Hf O O Hf Hf O O O O Hf O O Hf O O Hf Hf O Hf Hf O Hf Hf O O O Hf O O O O Hf O Hf O O Hf Hf O O O O O O O O Al O Ta O O O O Al Ta Al O O O Ta Al O O O Ta O O O", "tags": "100010010110110111110011000011111010011100101100100110011100101100100111222212212121221211222221122221211212112212211212111111212112211222111111111111111111111111111111", "positions_angstrom": [[3.783, 2.104, 12.652], [0.858, 0.258, 6.521], [0.683, 7.931, 6.173], [0.767, 7.976, 7.803], [6.681, 10.106, 17.651], [5.648, 7.048, 6.427], [1.409, 3.101, 6.586], [5.086, 5.813, 12.401], [6.904, 7.275, 5.375], [3.8, 0.935, 11.51], [9.886, 9.622, 12.684], [8.52, 2.298, 8.048], [5.526, 1.622, 14.613], [5.289, 0.285, 11.526], [2.857, 6.079, 7.893], [2.759, 10.284, 11.942], [4.893, 5.604, 13.98], [4.224, 2.468, 14.159], [9.146, 7.645, 11.147], [2.069, 8.719, 9.939], [10.346, 3.455, 6.328], [1.143, 9.414, 5.639], [1.722, 3.198, 10.781], [9.31, 9.26, 11.243], [4.306, 6.373, 5.772], [8.108, 4.556, 6.827], [7.948, 8.412, 7.46], [8.141, 2.042, 5.575], [7.896, 10.078, 11.224], [7.715, 2.649, 9.394], [7.938, 5.27, 11.636], [2.233, 5.747, 10.362], [5.131, 6.909, 11.19], [8.178, 8.204, 5.839], [6.542, 0.076, 10.539], [1.36, 10.481, 8.044], [1.685, 6.778, 5.645], [3.393, 1.468, 10.011], [6.188, 9.486, 9.398], [1.821, 7.887, 12.529], [8.206, 0.493, 6.129], [6.148, 6.028, 7.576], [9.089, 4.136, 11.586], [6.993, 0.261, 7.224], [10.37, 4.972, 11.085], [2.648, 8.736, 11.453], [1.627, 2.932, 8.173], [8.802, 3.104, 6.652], [10.144, 9.602, 9.863], [5.395, 8.51, 7.157], [6.852, 3.969, 9.078], [8.761, 2.928, 10.579], [4.717, 6.235, 9.8], [9.749, 0.4, 6.643], [2.838, 5.842, 6.299], [2.606, 2.792, 9.483], [8.022, 6.601, 10.7], [6.644, 7.384, 11.008], [6.639, 9.308, 7.892], [1.596, 1.596, 5.953], [1.436, 4.7, 11.302], [2.412, 4.269, 6.013], [4.17, 8.149, 11.489], [6.72, 1.497, 9.825], [9.667, 7.594, 5.65], [8.064, 9.692, 5.134], [3.403, 5.499, 9.278], [0.899, 9.18, 8.894], [7.376, 5.182, 8.144], [8.241, 6.128, 9.151], [9.317, 3.497, 13.026], [3.738, 3.919, 9.195], [4.652, 7.039, 21.779], [4.322, 8.789, 23.59], [3.173, 10.539, 23.164], [7.131, 5.289, 23.543], [8.168, 6.899, 16.984], [9.575, 8.792, 23.587], [7.174, 10.542, 21.584], [1.327, 8.388, 17.481], [0.51, 1.789, 22.057], [9.504, 4.906, 15.714], [5.766, 5.288, 22.065], [10.58, 6.334, 17.876], [3.176, 3.539, 23.161], [1.879, 5.294, 23.54], [2.835, 6.205, 17.214], [7.179, 7.033, 21.582], [5.921, 1.906, 20.012], [7.713, 10.237, 19.465], [4.65, 3.539, 21.77], [4.648, 10.542, 21.779], [9.901, 7.043, 21.774], [1.877, 1.789, 23.53], [9.574, 5.294, 23.59], [2.35, 10.46, 19.428], [3.198, 5.508, 19.673], [8.43, 7.04, 23.167], [5.764, 1.791, 22.068], [9.572, 1.785, 23.585], [8.428, 3.54, 23.172], [6.578, 4.769, 17.556], [1.924, 3.543, 21.577], [2.298, 3.582, 19.558], [2.557, 8.052, 15.944], [7.18, 3.54, 21.585], [6.102, 8.898, 19.907], [9.9, 3.543, 21.781], [0.719, 1.901, 19.935], [0.982, 5.101, 16.288], [9.894, 10.539, 21.769], [7.133, 8.789, 23.535], [9.578, 2.85, 14.806], [1.924, 10.536, 21.576], [1.928, 7.039, 21.577], [7.242, 3.43, 19.326], [7.221, 6.87, 19.465], [4.319, 1.794, 23.589], [4.533, 5.404, 18.224], [3.176, 7.038, 23.165], [4.41, 8.627, 16.411], [6.875, 1.483, 15.946], [1.798, 7.106, 19.253], [10.122, 1.761, 16.534], [0.74, 5.279, 20.024], [5.621, 7.143, 18.172], [0.515, 5.293, 22.062], [3.395, 8.601, 19.179], [1.881, 8.791, 23.534], [1.245, 6.697, 15.037], [0.914, 8.828, 19.941], [8.428, 10.539, 23.166], [7.13, 1.794, 23.544], [9.74, 8.372, 17.401], [8.558, 8.355, 19.238], [4.321, 5.285, 23.584], [0.514, 8.793, 22.059], [5.762, 8.79, 22.065], [3.945, 3.479, 18.201], [1.051, 3.409, 15.306], [5.891, 5.145, 19.909], [9.457, 10.372, 18.256], [1.47, 0.844, 17.776], [9.058, 3.46, 18.248], [4.487, 4.066, 14.319], [9.675, 9.137, 15.644], [9.644, 10.244, 14.264], [6.279, 5.874, 14.847], [5.053, 9.066, 18.086], [3.167, 1.998, 15.305], [3.68, 6.622, 14.403], [2.097, 9.944, 15.429], [4.139, 10.782, 18.21], [9.996, 4.91, 18.829], [1.542, 1.191, 15.779], [4.712, 1.909, 18.71], [8.458, 5.333, 19.618], [8.377, 0.938, 14.729], [0.368, 1.096, 14.286], [7.601, 5.319, 16.099], [2.093, 6.502, 13.482], [0.986, 3.826, 18.013], [8.451, 1.642, 19.623], [3.236, 1.779, 19.861], [10.057, 1.718, 18.417], [6.255, 2.267, 17.694], [7.656, 3.301, 15.591], [1.877, 4.948, 12.82]]}, "run_times": ["melt and quench of 2 cells with the learned potential PET-MAD, 64 runs (168 atoms): 2,241 to 5,120 s each on 4 vCPUs (AMD EPYC, Intel Xeon).", "r²SCAN relaxation, 128 runs (168 atoms): 85 to 1,260 s each on 16 vCPUs (AMD EPYC, Intel Xeon).", "HSE06 single point, 3 runs (168 atoms): 426 to 1,190 s each on 16 vCPUs (AMD EPYC, Intel Xeon)."]}